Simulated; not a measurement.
{"formula": "IrSbSe", "space_group": "P2_13", "property": "point defect", "of": {"defect": "interstitial H"}, "method": {"name": "HSE06 supercell at one k-point, with the atoms held where r²SCAN left them after a search in PBEsol, and corrected for its size", "program": "VASP 6.6.1, with our DFT code for the band gap and the permittivities, our DFT code for the step to the valence-band top, and pydefect 0.10.1 for the correction", "known_error": "Hydrogen's levels were 0.09 eV from measured ones on average in eight semiconductors. Any check of this hybrid's levels against measurement, here or in the notes, used r²SCAN's step from the supercell's highest filled level to the valence-band top. None was repeated with the hybrid's own step, which is used here. That step is calculated in our DFT code, and is taken to be the same in VASP."}, "notes": ["Only its likeliest places were calculated, so a lower one may have been missed. Only the nearest neighbours are listed, so longer bonds may be left out.", "The remaining notes are on the crystal's structure and ground state.", "The gap in r²SCAN is typically 20 to 30% too narrow, by our tests."], "caution": "Some of these results are doubtful; see the notes after them.", "values": {"host_band_gap_eV": 1.91, "stable_charges": [1, -1], "transition_levels": [{"charges": "+1/-1", "above_valence_band_eV": 1.47, "below_conduction_band_eV": 0.43}]}, "structure": {"cell": {"a": 6.229}, "sites": [["Ir", "4a", 0.254, 0.254, 0.254], ["Sb", "4a", 0.626, 0.626, 0.626], ["Se", "4a", 0.8703, 0.8703, 0.8703]], "relaxed_in": "r²SCAN", "starting_structure": "a calculated one from the Materials Project"}, "ground_state": {"method": "r²SCAN", "program": "our DFT code", "energy_above_hull_meV_per_atom": 0, "magnetic_order": "none"}, "notes_on_the_results": {"notes": ["Charges from +1 to −1 were calculated, in a supercell of 48 atoms whose images lie 10.8 Å apart. There, at one mean-value k-point, away from Γ, VASP relaxed 13 defect structures with PBEsol, and then, with r²SCAN, the best at each charge that the defect held. A relaxation stops, often at its first step in the second functional, once it is predicted to gain under 4 meV more in the first or 8 meV in the second, and that gain is counted. One that runs out of steps may have up to 50 meV left. The size correction (after Kumagai and Oba) uses a static permittivity of 20.", "VASP then ran HSE06 on three of the defect's structures and on the perfect cell, with the atoms held. Those are the states that were stable in r²SCAN or might become so, and the hybrid hasn't tested any other charge. The valence-band top is the perfect cell's highest level, moved by HSE06's own step from its k-point to the true top, and the gap of 1.9 eV is HSE06's by our DFT code. These values leave out spin–orbit coupling, which narrows the ground state's gap by 0.07 eV. The step from the perfect cell's highest filled level to the valence-band top is 0.33 eV, by two HSE06 runs in our DFT code on r²SCAN's structures: the perfect supercell at its one k-point, and the crystal's own cell on a k-mesh. Having only one k-point shifts that level, usually downwards through the exact exchange, and counting the step from it cancels that error.", "As the Fermi level rises through the gap, the defect's charge goes from +1 to −1. (+1/−1) lies 1.47 eV above the valence-band top and 0.43 eV below the conduction-band bottom. It takes more than one electron at once (negative U), and there the charge 0 lies 0.33 eV higher.", "Counting from the valence-band top, the study from r²SCAN's energies, in the same gap, has (+1/−1) at 1.48 eV.", "At a charge of +1, it has 1 Ir at 1.56 Å. At a charge of −1, it has 1 Sb at 1.79 Å and 1 Ir at 1.99 Å.", "Another form of this crystal is 2 meV per atom lower, so this one may be unstable to a distortion that this supercell can't hold."]}, "run_times": {"this_property": ["Our DFT code, r²SCAN single point (12 atoms, 54 k-points): 10 s on 4 vCPUs (AMD EPYC).", "Our DFT code, HSE06 single point with band energies (12 atoms, 54 k-points, bands at 4 k-points): 95 s on 16 vCPUs (AMD EPYC).", "Our DFT code, r²SCAN single point with band energies (12 atoms, 5×5×5 k-mesh, bands at 4 k-points): 13 s on 4 vCPUs (AMD EPYC).", "Our DFT code, r²SCAN DFPT Γ-point phonons, permittivity and Born charges with their ground state (12 atoms, 54 k-points, further k-points of its own for the field's response): 41 s on 16 vCPUs (AMD EPYC).", "pydefect, finite-size charge corrections, 15 runs: 2 to 3 s each on 4 vCPUs, summing to 32 s.", "Our DFT code, HSE06 single point of the perfect supercell for the step to the valence-band top (48 atoms, 1 k-point): 28 s on 16 vCPUs (Intel Xeon).", "Our DFT code, HSE06 single point with band edges for the step to the valence-band top (12 atoms, 64 k-points): 69 s on 16 vCPUs (Intel Xeon).", "Its runs, timed or not, include those on the perfect crystal, and the semilocal search for the defect's structures."]}}